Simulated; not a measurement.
{"formula": "TaW2", "space_group": "Fmmm", "property": "Bader charges", "method": {"name": "r²SCAN, with Bader's analysis of the density", "program": "our DFT code", "known_error": "In our tests on over 100 crystals, our DFT code's and VASP's mean charges of an element differed by 0.01 e in the median, and by about 0.3 e at most, in perchlorates, where our DFT code's match a calculation with all the electrons."}, "notes": ["A Bader charge is not an oxidation state: in a salt it's usually smaller, and in an alloy it also counts how the atoms share the space.", "Our own script averages the atoms' charges, and gives any maximum of the density on a bond between two like atoms of a non-metal or metalloid to those atoms.", "Electrons between the atoms, as in an electride, count as an atom's unless the density has a maximum there.", "The values leave out spin–orbit coupling."], "caution": "The crystal's structure or ground state is in some doubt; see the notes after the results.", "values": {"mean_charges_e": {"Ta": 0.47, "W": -0.23}, "mean_basin_volumes_Å3": {"Ta": 15.3, "W": 17.1}}, "structure": {"cell": {"a": 3.198, "b": 4.565, "c": 13.542}, "sites": [["Ta", "4a", 0, 0, 0], ["W", "8i", 0, 0, 0.3308]], "relaxed_in": "r²SCAN", "starting_structure": "a calculated one, made by putting other elements into a structure from the Materials Project or the Crystallography Open Database and relaxing it with the learned potential PET-OMat"}, "ground_state": {"method": "r²SCAN", "program": "our DFT code", "energy_above_hull_meV_per_atom": 51, "magnetic_order": "none"}, "notes_on_the_results": {"notes": ["The remaining notes are on the crystal's structure and ground state.", "The crystal lies 51 meV per atom above another structure of this formula, one from OQMD in space group I4/mmm."]}, "run_times": {"this_property": ["Our DFT code, r²SCAN single point with Bader charges (3 atoms, 4,608 k-points): 22 s on 4 vCPUs (AMD EPYC)."]}}